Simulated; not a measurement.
{"formula": "KCaBe2(BO3)2F", "space_group": "P-31c", "property": "lattice thermal conductivity", "of": {"temperature_K": 600}, "method": {"name": "the phonons' Boltzmann equation with three-phonon, four-phonon and isotope scattering, and wave-like tunnelling between branches, on forces from r²SCAN", "program": "The DFT code, phono3py 4.13 and FourPhonon 1.3, with our own scripts for the force constants", "known_error": "In our test of r²SCAN near 300 K on 7 crystals with such strongly damped phonons, it was typically a factor of 1.4 from the measured value, and mostly too low."}, "notes": ["The conductivity is a mean over directions, for the perfect lattice as it is at 0 K, whether or not that survives to this temperature.", "The force constants were fitted to the forces in 54 randomly displaced supercells, with Born charges found by perturbation theory with r²SCAN.", "The strongest bonds set the cubic forces' share, which says little of a loosely held atom.", "The carriers' medians are weighted by the heat that each mode carries, and that of the free path needn't be the product of the other two. These medians follow whichever modes still carry the heat, so more scattering can raise them.", "Branches are counted from the lowest at each wavevector.", "The phonons' mesh has 243 wavevectors, and a listed mode's share of the heat is that of all its equivalent wavevectors together. The modes nearest Γ also stand for the longer waves that the mesh misses, so their shares, and those of the lowest frequencies, depend on the mesh. The four-phonon rates are sampled at random, so the lifetime and share of a mode that is scattered mostly that way can be far off.", "Tunnelling between branches is in the conductivity, and is left out of the shares of the heat and of the medians.", "Wavevectors q are in the reciprocal axes of the conventional cell.", "The remaining notes are on the crystal's structure and ground state.", "The gap in r²SCAN is typically 20 to 30% too narrow, by our tests."], "caution": "Some of these results are doubtful; see the notes after them.", "structure": {"cell": {"a": 4.709, "c": 14.563}, "sites": [["K", "2a", 0, 0, 0.25], ["Ca", "2b", 0, 0, 0], ["Be", "4f", "1/3", "2/3", 0.1332], ["B", "4f", "1/3", "2/3", 0.6055], ["O", "12i", 0.0223, 0.3984, 0.6044], ["F", "2c", "1/3", "2/3", 0.25]], "relaxed_in": "r²SCAN", "starting_structure": "a measured one from the Crystallography Open Database"}, "values": {"conductivity_W_per_m_K": 2.8, "conductivity_by_axis_W_per_m_K": {"a": 3.2, "b": 3.2, "c": 1.9}, "isotopically_pure_conductivity_W_per_m_K": 2.8, "conductivity_in_100_nm_grains_W_per_m_K": 2.6, "conductivity_by_axis_within_one_100_nm_grain_W_per_m_K": {"a": 3.0, "b": 3.0, "c": 1.8}, "frequency_below_which_heat_is_carried_in_100_nm_grains_cm-1": {"50%": 120, "90%": 657}, "percent_of_heat_by_the_lowest_three_branches_in_100_nm_grains": 32, "lattice_thermal_diffusivity_mm2_per_s": 0.85, "isochoric_heat_capacity_MJ_per_m3_K": 3.25, "heat_carriers": {"median_free_path_nm": 2.2, "median_speed_km_per_s": 3.2, "median_lifetime_ps": 0.95, "percent_of_heat_capacity_that_carries_half_the_heat": 2.3}, "frequency_below_which_heat_is_carried_cm-1": {"50%": 104, "90%": 626}, "percent_of_heat_by_frequency_cm-1": {"0 to 100": 49, "100 to 200": 18, "200 to 300": 8, "300 to 400": 6, "400 to 500": 1, "500 to 600": 6, "600 to 700": 4, "700 to 800": 3, "over 800": 4}, "percent_of_heat_by_branch": {"1": 12, "2": 21, "3": 3, "4": 8, "5": 8, "6": 2, "7 to 78": 46}, "modes_that_carry_the_most_heat": [{"branch": 2, "at": "q = (1/9, 0, 1/3)", "equivalent_wavevectors": 12, "frequency_cm-1": 55, "speed_km_per_s": 4.6, "lifetime_ps": 6.5, "percent_of_heat": 8.2}, {"branch": 2, "at": "q = (1/9, 0, 0)", "equivalent_wavevectors": 6, "frequency_cm-1": 48, "speed_km_per_s": 4.9, "lifetime_ps": 9.0, "percent_of_heat": 7.8}, {"branch": 5, "at": "q = (1/9, 0, 1/3)", "equivalent_wavevectors": 12, "frequency_cm-1": 90, "speed_km_per_s": 6.2, "lifetime_ps": 2.0, "percent_of_heat": 4.6}, {"branch": 4, "at": "q = (1/9, 0, 0)", "equivalent_wavevectors": 6, "frequency_cm-1": 84, "speed_km_per_s": 6.9, "lifetime_ps": 2.3, "percent_of_heat": 4.0}, {"branch": 1, "at": "q = (1/9, 0, 1/3)", "equivalent_wavevectors": 12, "frequency_cm-1": 52, "speed_km_per_s": 4.2, "lifetime_ps": 3.0, "percent_of_heat": 3.2}, {"branch": 1, "at": "q = (1/9, 0, 0)", "equivalent_wavevectors": 6, "frequency_cm-1": 32, "speed_km_per_s": 3.5, "lifetime_ps": 7.1, "percent_of_heat": 3.1}, {"branch": 5, "at": "q = (0, 0, 1/3)", "equivalent_wavevectors": 2, "frequency_cm-1": 53, "speed_km_per_s": 6.9, "lifetime_ps": 3.5, "percent_of_heat": 1.9}, {"branch": 3, "at": "q = (1/9, 0, 1/3)", "equivalent_wavevectors": 12, "frequency_cm-1": 69, "speed_km_per_s": 3.9, "lifetime_ps": 2.3, "percent_of_heat": 1.4}], "heat_capacity_weighted_anharmonic_linewidth_percent_of_frequency": 5.1, "cubic_forces_at_classical_thermal_displacements_percent_of_harmonic": 19, "four_phonon_percent_of_heat_carrying_phonons_scattering": 20, "tunnelling_percent_of_conductivity": 30}, "ground_state": {"method": "r²SCAN", "program": "dft", "energy_above_hull_meV_per_atom": 0, "magnetic_order": "none"}, "notes_on_the_results": {"notes": ["The conductivity would be 20% higher without four-phonon scattering, and unchanged in the relaxation-time approximation.", "Our own correction for the longest sound waves, which phono3py's mesh samples poorly, gives 9% of the conductivity.", "The grains' walls are taken to scatter every phonon. The conductivity in grains includes 0.84 W/(m K) of tunnelling, which was calculated again with the walls' scattering added to the modes' widths. The values by axis within one grain include tunnelling.", "Tunnelling isn't calculated again for the mean values without four-phonon scattering and with one isotope of each element, but is held at 0.84 W/(m K).", "By the fitted force constants, the lowest optical mode at Γ is 61 cm⁻¹, moving the atoms mostly perpendicular to c, with 52% of its kinetic energy on O and 31% on Ca; and the lowest mode of the waves that double the cell, at A, is 38 cm⁻¹, moving the atoms mostly perpendicular to c, with 43% of its kinetic energy on O, 18% on Ca and 16% on K. Under 40 cm⁻¹ the fit can be off by tens of cm⁻¹, and can hide a weak instability. A mode can be low because its atoms are heavy, so these shares needn't show which atom is held most loosely.", "At 600 K its phonons are strongly damped. Heat then also shifts their frequencies, which is left out, and can change the value by a third or more.", "A separate calculation of its harmonic spectrum, by frozen waves, found no imaginary mode at its own wavevectors."]}, "run_times": {"this_property": ["Drawing of randomly displaced supercells: 2 s on 4 vCPUs (Intel Xeon).", "r²SCAN single point, 50 runs: from 7 s (78 atoms, 4 k-points) to 21 s (130 atoms, 8 k-points) on 16 vCPUs (AMD EPYC), summing to 9.5 min.", "r²SCAN single point, 8 runs (78 atoms, 3 k-points): 12 to 16 s each on 4 vCPUs (AMD EPYC), summing to 1.8 min.", "r²SCAN DFPT permittivity and Born charges with their ground state (26 atoms, 48 k-points, further k-points of its own for the field's response): 13 s on 16 vCPUs (AMD EPYC).", "phono3py and FourPhonon, phonon Boltzmann transport with three-phonon scattering and randomly sampled four-phonon processes, after a fit of force constants to given forces (26 atoms, 243 three-phonon q-points): 3.8 min on 16 vCPUs (AMD EPYC).", "Together these used 3.7 vCPU-hours."]}}